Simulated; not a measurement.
{"formula": "Ra2BiFeO6", "space_group": "Fm-3m", "property": "relaxed structure and formation energy", "method": {"name": "r²SCAN+U (U = 2.5 eV on Fe)", "program": "dft", "known_error": "On oxides and halides with a U in our tests, it missed measured formation enthalpies by 0.03 eV per atom and volumes by 1% on average."}, "notes": ["DFT took every step of the relaxation. No distortion of lower symmetry was looked for, except any that an order of spins or orbitals brings, so the crystal may be unstable against one.", "The values with spin–orbit coupling rest on a further run, with no atom moved and the spins started along c. All the others leave it out. In our tests on four compounds of Pb, formation energies lay 0.12 eV per atom below measured enthalpies on average without the coupling, and 0.03 below with it.", "The hull is built from a list of measured and predicted phases of these elements, in the same method. Most of those were relaxed by a learned potential and then loosely by DFT, which in a few left the potential's cell as it was.", "The energies of the metals with a U, and of O₂, F₂ and Cl₂, each have a shift that is fitted to measured formation enthalpies.", "The formation energy is relative to bcc Ra, rhombohedral Bi, Fe's fitted energy and O₂'s fitted energy.", "Our list of phases has no other structure of this formula, so none was compared.", "Nearly all the compounds of Ra from which the hull is built are copies of like elements' compounds, so a missing competing phase is likelier than usual.", "Radium has no stable isotope, so this crystal is radioactive.", "Its gap is called direct or indirect in the zone of the magnetic cell, which is twice as large as the crystal's primitive cell and folds its bands.", "In our tests on oxides, the gap in r²SCAN with a U missed measured ones by 0.5 eV on average, and was about as often too wide as too narrow.", "r²SCAN+U can choose the wrong magnetic order, or give one to a crystal that really has none."], "caution": "Some of these results are doubtful; see the notes after them.", "structure": {"cell": {"a": 8.372}, "sites": [["Ra", "8c", 0.25, 0.25, 0.25], ["Bi", "4a", 0, 0, 0], ["Fe", "4b", 0.5, 0.5, 0.5], ["O", "24e", 0.2552, 0, 0]], "relaxed_in": "r²SCAN+U (U = 2.5 eV on Fe)", "before_relaxation": {"source": "a guess, made by putting other elements into another crystal's structure, with its cell estimated from like compounds, by learned potentials and a fit to DFT's volumes", "space_group": "Fm-3m", "cell": {"a": 8.443}, "sites": [["Ra", "8c", 0.25, 0.25, 0.25], ["Bi", "4a", 0, 0, 0], ["Fe", "4b", 0.5, 0.5, 0.5], ["O", "24e", 0.2567, 0, 0]]}}, "values": {"formation_energy_eV_per_atom": -2.087, "energy_above_hull_meV_per_atom": 0, "band_gap_eV": 0.24, "gap_is_direct": true, "least_direct_gap_eV": 0.24, "density_g_per_cm3": 9.2, "volume_Å3_per_atom": 14.67, "magnetic_order": "antiferromagnetic", "kind_of_order_is_decided_in_this_method": true, "net_moment_μB_per_formula_unit": 0.0, "formation_energy_with_spin_orbit_eV_per_atom": -2.039, "band_gap_with_spin_orbit_eV": 0.27, "dimensions_of_bonding": 3, "is_polar": false, "nearest_neighbours_Å": {"Fe–O": 2.05, "Bi–O": 2.14, "Ra–O": 2.96}, "neighbours": {"Ra": "12 O at 2.96 Å [RaO₁₂ cuboctahedron]", "Bi": "6 O at 2.14 Å [BiO₆ octahedron]", "Fe": "6 O at 2.05 Å [FeO₆ octahedron]", "O": "1 Fe at 2.05 Å, 1 Bi at 2.14 Å (Fe–O–Bi 180°) and 4 Ra at 2.96 Å"}, "shortest_distances_of_other_pairs_Å": {"Ra–Bi": 3.63, "Ra–Fe": 3.63}, "lowest_mixture_of_other_formulas": [{"formula": "Ra3Bi2FeO9", "space_group": "P-3m1", "share_of_atoms": 0.75, "formation_energy_eV_per_atom": -2.065, "structure_is_by_analogy": true}, {"formula": "RaFeO3", "space_group": "R3m", "share_of_atoms": 0.25, "formation_energy_eV_per_atom": -2.126, "structure_is_by_analogy": true}], "energy_above_that_mixture_meV_per_atom": -7}, "notes_on_the_results": {"notes": ["Through its 12 O, Ra shares faces with 6 Ra, 4 Bi and 4 Fe, and corners with 12 Ra. Through its 6 O, Bi shares faces with 8 Ra, and corners with 6 Fe. Through its 6 O, Fe shares faces with 8 Ra, and corners with 6 Bi.", "The relaxed crystal is itself among the listed phases, one built by analogy with a form of Ba₂BiFeO₆.", "In its magnetic order, a distortion strains the crystal by up to 0.2%, which is averaged out in the structure that is given.", "Occupations of the d shells' natural orbitals, out of 1 for each spin, with U = 2.5 eV on Fe: Fe, majority 1.00 × 3, 0.98, 0.97 and minority 0.25 × 2, 0.12 × 2, 0.11.", "The electrons with a U may settle in several states, and this is the lowest that a search found in this cell.", "Spin–orbit coupling changes the gap by at most a third, and on average narrows the direct gaps by under a third of the least one, so the bands are taken not to be inverted by it."]}, "run_times": {"relaxation_and_ground_state": ["r²SCAN+U single point, 15 runs: from 8 s (10 atoms, 4×4×4 k-mesh, spin-polarised) to 48 s (20 atoms, 54 k-points, spin-polarised, light settings) on 4 vCPUs, summing to 7.0 min.", "r²SCAN+U single point (20 atoms, 150 k-points, spin-polarised): 12 s on 16 vCPUs (AMD EPYC).", "r²SCAN+U search for the lowest filling of the orbitals, 2 runs (spin-polarised, light settings): 6 s (10 atoms, 16 k-points) and 22 s (20 atoms, 8 k-points) on 4 vCPUs (Intel Xeon).", "r²SCAN+U relaxation, 2 runs (spin-polarised): 14 s (10 atoms, 7×7×7 k-mesh, 5 steps) and 47 s (20 atoms, 64 k-points, 6 steps) on 16 vCPUs.", "r²SCAN+U single point with band energies, 2 runs (20 atoms, 150 k-points, spin-polarised): 17 s (bands at 6 k-points) and 25 s (bands at 67 k-points) on 16 vCPUs.", "r²SCAN+U single point with band energies (20 atoms, 36 k-points, bands at 10 k-points, spin-polarised): 36 s on 4 vCPUs (Intel Xeon).", "r²SCAN+U+SOC single point with band energies, 2 runs (20 atoms, 36 k-points): 99 s (bands at 10 k-points) and 7.6 min (with a search for the band edges over many further k-points) on 16 vCPUs (Intel Xeon).", "Together these used 3.5 vCPU-hours."]}}